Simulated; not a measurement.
{"formula": "PbAuAsO4", "space_group": "P2/c", "property": "Bader charges", "method": {"name": "r²SCAN, with Bader's analysis of the density", "program": "our DFT code", "known_error": "In our tests on over 100 crystals, our DFT code's and VASP's mean charges of an element differed by 0.01 e in the median, and by about 0.3 e at most, in perchlorates, where our DFT code's match a calculation with all the electrons."}, "notes": ["Sites are numbered by element in the order of the structure's list, and are given only where an element's atoms differ by 0.05 e or more.", "A Bader charge is not an oxidation state: in a salt it's usually smaller, and in an alloy it also counts how the atoms share the space.", "Our own script averages the atoms' charges, and gives any maximum of the density on a bond between two like atoms of a non-metal or metalloid to those atoms.", "The values leave out spin–orbit coupling.", "The remaining notes are on the crystal's structure and ground state.", "In our tests on compounds of Rh, Ir, Pd, Pt or Au with oxygen or a halogen, the gap in r²SCAN was typically 30 to 50% narrower than HSE06's, which may itself be too wide.", "With spin–orbit coupling a gap in r²SCAN is usually too narrow, so it needn't be nearer the real one than the gap without."], "structure": {"cell": {"a": 4.846, "b": 8.538, "c": 5.862, "beta": 96.03}, "sites": [["Pb", "2e", 0, 0.162, 0.25], ["Au", "2b", 0.5, 0.5, 0], ["As", "2f", 0.5, 0.8374, 0.25], ["O", "4g", 0.2454, 0.0531, 0.612], ["O", "4g", 0.3664, 0.275, 0.9533]], "relaxed_in": "r²SCAN", "starting_structure": "a calculated one from the Open Quantum Materials Database"}, "values": {"mean_charges_e": {"Pb": 1.5, "Au": 0.43, "As": 2.81, "O": -1.19}, "charges_of_unlike_sites_e": {"O1": -1.23, "O2": -1.14}, "mean_basin_volumes_Å3": {"Pb": 24.0, "Au": 29.3, "As": 7.6, "O": 14.7}}, "ground_state": {"method": "r²SCAN", "program": "our DFT code", "energy_above_hull_meV_per_atom": 15, "magnetic_order": "none"}, "run_times": {"this_property": ["Our DFT code, r²SCAN single point with Bader charges (14 atoms, 168 k-points): 46 s on 4 vCPUs (Intel Xeon)."]}}